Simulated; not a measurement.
{"material": "amorphous As₂₃Sb₂₃Se₅₄", "nominal_atomic_percent": {"As": 23.0, "Sb": 23.0, "Se": 54.0}, "how_its_cells_were_made": "A learned potential (a NEP) cooled 6 melts of about 100 atoms (starting temperature 1200 K) at 0.7 K/ps, under 0.3 GPa, and another, PET-MAD, annealed them. VASP, in r²SCAN+rVV10 without spin, then relaxed each glass's atoms and volume at 0 K. The melts were cooled under a load, which was chosen to bring six trial glasses near their measured densities. So fast a quench leaves more disorder than a real glass has, and the composition may really crystallise or unmix.", "cells": 6, "density": {"method": "The volume that VASP's r²SCAN+rVV10 gave after the learned potential's quench.", "known_error": "It was about 4% under the measured density in 32 chalcogenide glasses and films.", "g_per_cm3": 4.93}, "thermal_conductivity": {"method": "Calculated by the harmonic theory of Allen and Feldman, in r²SCAN+rVV10 without spin, by our plane-wave PAW DFT code. That relaxed each cell's atoms again at its volume, to 0.003 eV/Å, and found its force constants by perturbation theory, at 300 eV and Γ. They were interpolated to 4×4×4 wavevectors, with the long-ranged forces of the Born charges. A mode's diffusivity sums its couplings to the others by the heat flux, and we gave that sum's delta function a Gaussian's standard deviation of 0.34 to 0.36 meV, which is four spacings of the lower half of the modes. The modes have Bose–Einstein statistics, and the structure is frozen at every temperature. Anharmonicity, the long free paths of sound waves, any electrons' heat and a film's interfaces are left out.", "known_error": "It usually reads low, and it failed its check on changes. For about 35 chalcogenide glasses and films at room temperature, it gave a median of about 0.75 of the measured value, and 0.6 to 1.15 for eight in ten. Most bulk selenides read about 0.7, as did Ge₂Sb₂Te₅, the best-measured film, while one laboratory's films and two Te-rich glasses mostly read high. It followed the changes among bulk Ge–Ga–Se glasses, but among like tellurides it did worse than assuming none. Other temperatures are unchecked, and many such glasses soften or crystallise below 600 K.", "numerical_tests": "In tests on about ten chalcogenide cells, another k-point moved the value at 300 K by up to 4%, and the recommended 500 eV by about 1% at most. Leaving out the Born charges' forces lowered it by 2 to 6%. VASP's force constants, with our own sum, gave 7% more in one cell. Twice the atoms moved GeSe₂'s by −1 ± 3%.", "cautions": ["Some of these results are doubtful; see the notes after them."], "at_300_k_w_per_m_k": 0.159, "its_standard_error_over_the_cells": 0.004, "by_cell_at_300_k_w_per_m_k": {"1": 0.162, "2": 0.151, "3": 0.168, "4": 0.147, "5": 0.17, "6": 0.154}, "thermal_diffusivity_at_300_k_mm2_per_s": 0.118, "by_temperature_w_per_m_k": {"100 K": 0.144, "150 K": 0.152, "200 K": 0.156, "250 K": 0.158, "300 K": 0.159, "400 K": 0.16, "500 K": 0.16, "600 K": 0.16}, "notes_on_the_results": {"cautions": ["In cell 5, some interpolated modes away from Γ are imaginary, and are left out."]}}, "minimum_thermal_conductivity": {"method": "Cahill and Pohl's formula, for comparison, with the speeds of sound from Voigt's averages of VASP's r²SCAN+rVV10 elastic constants. For those a learned potential proposed how the ions follow a strain.", "known_error": "It reads high. For about 35 chalcogenides, the value at 300 K was a median 1.3 times the measured one, and 1.1 to 2.1 for eight in ten. Such cells' Young's moduli average about 14% under the measured ones, so the speeds are probably a little low.", "longitudinal_and_transverse_speeds_km_per_s": [2.26, 1.18], "at_300_k_w_per_m_k": 0.27, "at_high_temperature_w_per_m_k": 0.27}, "thermodynamics": {"method": "Our harmonic sums over the same r²SCAN+rVV10 modes of our DFT code, at constant volume.", "known_error": "They weren't checked against measurements. They leave out anharmonicity, expansion, the glass transition and the configurational entropy.", "heat_capacity_j_per_g_k": {"100 K": 0.209, "150 K": 0.243, "200 K": 0.259, "250 K": 0.267, "300 K": 0.272, "400 K": 0.277, "500 K": 0.279, "600 K": 0.281}, "vibrational_entropy_at_300_k_j_per_k_and_mole_of_atoms": 43.5, "zero_point_energy_mev_per_atom": 23.8}, "vibrations": {"method": "Our sums over the same harmonic r²SCAN+rVV10 modes and Allen–Feldman diffusivities of our DFT code, with the cells pooled. A participation ratio is 1 where all atoms share a mode's energy equally.", "known_error": "They weren't checked against measurements. In four cells of various glasses, VASP's wavenumbers agreed within about 5 cm⁻¹ (root mean square). So small a cell describes the lowest band poorly, and overstates a localised mode's participation ratio.", "columns": ["per cent of the modes", "their mean diffusivity in mm²/s", "per cent of the conductivity at 300 K", "their mean participation ratio at Γ", "per cent of the infrared intensity at Γ, by the Born charges of every cell"], "by_wavenumber_per_cm": {"0 to 20": [2.7, 0.481, 11.6, 0.4, 0.8], "20 to 40": [9.5, 0.289, 24.3, 0.49, 2.3], "40 to 60": [11.9, 0.199, 20.9, 0.48, 4.1], "60 to 80": [12.1, 0.147, 15.5, 0.46, 5.4], "80 to 100": [10.8, 0.11, 10.3, 0.41, 7.3], "100 to 120": [8.0, 0.073, 5.1, 0.31, 5.9], "120 to 140": [4.3, 0.037, 1.4, 0.17, 4.6], "140 to 160": [2.4, 0.024, 0.5, 0.07, 7.8], "160 to 180": [4.7, 0.046, 1.8, 0.13, 17.6], "180 to 200": [7.8, 0.055, 3.5, 0.21, 17.7], "200 to 220": [9.0, 0.039, 2.8, 0.19, 11.2], "220 to 240": [7.2, 0.022, 1.3, 0.14, 7.7], "240 to 260": [6.6, 0.015, 0.8, 0.1, 5.0], "260 to 280": [2.8, 0.007, 0.2, 0.06, 2.2], "280 to 300": [0.1, 0.001, 0.0, 0.02, 0.3]}}, "dielectric_response": {"method": "Perturbation theory in r²SCAN+rVV10 by our DFT code, on one shifted k-point, with the ions' part from the harmonic modes at Γ. One soft mode can dominate that part in a cell, so these are medians over every cell.", "known_error": "These weren't checked against measurements, and defect levels in a quenched cell's gap can inflate them. In 99 chalcogenide cells the electronic constant was a median 6% above that of a method in VASP, and the static one 9%. In every cell, the program warned that the k-points may be too few for this response.", "electronic_dielectric_constant": 10.9, "static_dielectric_constant": 21.5, "mean_born_charges_e": {"As": 1.14, "Sb": 2.99, "Se": -1.74}}, "run_times": ["r²SCAN+rVV10 relaxation, perturbation theory with a field and Allen–Feldman sums in our DFT code, 6 runs (100 atoms): 990 to 1,425 s each on 16 vCPUs (AMD EPYC)."]}